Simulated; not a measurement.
{"formula": "SrTe", "space_group": "Fm-3m", "property": "relaxed structure and ground state", "method": {"name": "rev-vdW-DF2", "program": "VASP 6.6.1", "in_general": "The crystal is relaxed with density functional theory in VASP, a plane-wave PAW code, using rev-vdW-DF2, a nonlocal van der Waals functional, with spin. DFT starts from a learned potential's guess (PET-MAD or PET-OMat) where that lies near the starting structure, and from the starting structure too where the guess goes far. A few collinear magnetic orders are tried wherever a moment survives, and the relaxation keeps the starting symmetry unless such an order lowers it. All this is at 0 K, for perfectly ordered crystals, without zero-point energy, spin–orbit coupling or a Hubbard U. VASP gives the energies, forces and stresses, and our own optimiser moves the atoms and the cell, with the stress corrected for the finite cutoff.", "caveats": ["Spin–orbit coupling, which is left out, may narrow this gap. In our tests on 257 tellurides, pooled over methods from PBE and r²SCAN to hybrids and G₀W₀, it took 0.2 eV off the gap in the median, and up to 0.6."]}, "structure": {"cell": {"a": 6.656}, "sites": [["Sr", "4a", 0, 0, 0], ["Te", "4b", 0.5, 0.5, 0.5]], "relaxed_in": "rev-vdW-DF2", "starting_structure": "a calculated one from the Materials Project", "before_relaxation": {"space_group": "Fm-3m", "cell": {"a": 6.712}, "sites": [["Sr", "4a", 0, 0, 0], ["Te", "4b", 0.5, 0.5, 0.5]]}}, "values": {"volume_Å3_per_atom": 36.86, "density_g_per_cm3": 4.85, "formation_energy_eV_per_atom": -1.794, "band_gap_eV": 1.68, "least_direct_gap_eV": 2.41, "magnetic_order": "none"}, "notes_on_the_results": {"notes": ["Relaxed SrTe: space group Fm-3m, 2 atoms in the primitive cell, 36.86 Å³ per atom, 4.85 g/cm³", "Neighbours: Sr has 6 Te at 3.33 Å [SrTe₆ octahedron]. Te has 6 Sr at 3.33 Å.", "Formation energy: −1.794 eV per atom, from fcc Sr (space group Fm-3m) and trigonal Te (space group P3_121).", "Magnetism: no moments survive from a start with parallel spins.", "Band gap (rev-vdW-DF2): 1.68 eV, indirect, from Γ to X. The least direct gap is 2.41 eV, at X. Spin–orbit coupling, which is left out, may narrow this gap. In our tests on 257 tellurides, pooled over methods from PBE and r²SCAN to hybrids and G₀W₀, it took 0.2 eV off the gap in the median, and up to 0.6."]}, "run_times": {"this_calculation": ["VASP, rev-vdW-DF2 single point (2 atoms, 4×4×4 k-mesh, spin-polarised, light settings): 11 s on 16 vCPUs (Intel Xeon).", "The learned potential PET-OMat, finite-difference Hessian to precondition DFT's relaxation, 2 runs (2 atoms): 8 to 11 s each on 4 vCPUs (AMD EPYC).", "VASP, rev-vdW-DF2 relaxation, 2 runs (2 atoms, 3 steps): 33 s (4×4×4 k-mesh) and 35 s (7×7×7 k-mesh) on 16 vCPUs.", "VASP, rev-vdW-DF2 single point with band energies (2 atoms, 5×5×5 k-mesh, bands at 66 k-points): 25 s on 16 vCPUs (Intel Xeon).", "Together these used 29 vCPU-minutes."]}}